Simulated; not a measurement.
{"step": "CH3CHCHC(CH3)O* → CH3CCHC(CH3)O* + H*", "face": "θ-CuAl₂(001)", "about": "Part of a network of reactions for the thermal atomic layer deposition of CuAl2 on itself. The slab was cut from the crystal at rev-vdW-DF2's lattice (a = 6.044, c = 4.870 Å), and is 7.1 Å thick, with its lowest 55% of atoms held and Al outermost. In rev-vdW-DF2 it had the lowest surface energy of 29 endings of 9 low-index faces that aren't polar, each in its smallest cell, at chemical potentials midway between those of the film's equilibria with its two neighbouring solids. In rev-vdW-DF2's tests of this slab with Cl, CO and an adatom, a finer k-mesh than the energies' moved an energy of adsorption by up to 0.07 eV (5.8%), a wider cell (where the site was the same) by 0.02 eV (1.8%), and more held layers by 0.10 eV (8.0%), where the percentages are of those energies' mean size. The film is taken to be this form of the crystal, though it may grow in another, or be amorphous.", "method": "Plane-wave PAW DFT in our DFT code. rev-vdW-DF2 made the structures and vibrations, from starts that learned potentials proposed, and r²SCAN+rVV10, optB88-vdW and RPBE are single points on those structures. optB88-vdW is close kin to rev-vdW-DF2, so their agreement shows little, and RPBE has no dispersion, so it binds large fragments too weakly. A star marks what is adsorbed. Each fragment is alone in its cell on a clean face, where a film that grows is crowded and rough. Energies are electronic, with no zero-point energy unless they say so. The slab is Al64Cu24, with its lowest 48 atoms held, in a cell of 1.46 nm² by 25 Å, with a dipole correction. Its k-mesh is 3×3 for structures and 3×3 for energies, which are extrapolated from a Gaussian smearing of 0.2 eV. Each energy had a search for lower electronic states. rev-vdW-DF2's also tested for a magnet, and the other methods have spin only where it found one. Wavenumbers are with the slab held still, so by the reduced mass the stretch of a bond to one of its atoms is too low, by up to about half where that atom is much the lighter. Reactants and products are each at their lowest found, and apart, from runs that aren't among those timed here. Free molecules and solids were relaxed in rev-vdW-DF2 too, in cells and meshes of their own, and each method has one cutoff for them and the slab. Atoms count as bonded within 1.22 times the sum of their covalent radii plus 0.1 Å, and hollows of different stacking aren't told apart.", "search": "The learned potential PET-MAD began 18 scans and 40 guesses with the bonds half made, and refined the lowest, which it also tried at 24 other places. Another learned potential climbed from 32 copies of the lowest tops. DFT tried 3 of the lowest paths, and a lower one may exist. Moves between sites and conformers are taken to be faster than the step. One calculator jumped between all these structures, which is the likely cause of any warning on its trajectory's energy.", "known_errors": ["Against 15 barriers of small molecules on Ru, Rh, Ir and NiAl, derived from measurements (three are those of functionals that match molecular beams, one of them RPBE), the mean absolute error was 0.41 eV (46% of the mean size) in rev-vdW-DF2, 0.50 (55%) in r²SCAN+rVV10, 0.35 (39%) in optB88-vdW and 0.16 (18%) in RPBE. On average rev-vdW-DF2 put the 7 from the gas 0.56 eV (77%) too low, the 5 splittings on the surface 0.29 eV (31%) too low and the 3 recombinations 0.28 eV (22%) too high. In rev-vdW-DF2, 29 differences between them of over 0.2 eV (0.87 on average) were 58% off, and 86% had the right sign. So rev-vdW-DF2 missed our pass mark (0.2 eV and 25%, with differences under 50% off and 85% right in sign). RPBE met it. Trends between faces are barely tested. No measured case had a halogen, a precursor or a large ligand, or was on Mo or a silicide.", "A random 162 steps were searched again on PET-MAD alone, about three times as hard and from another seed. In rev-vdW-DF2 its top was over 0.1 eV lower (about 14% of a typical barrier) in 24, and that much higher in 11. Only 10 of the lower ones were converged saddles that lead to the products, and those were at most 0.5 eV lower.", "As a test of the program alone, VASP made r²SCAN+rVV10 single points on the same structures for 1099 steps of smaller fragments without spin. Its barriers differed from our DFT code's by a mean 0.004 eV (0.6% of their mean size), and by at most 0.03."], "outcome": "The top is a saddle that was converged on DFT's forces, with a negative curvature along its mode. DFT relaxations from its two sides gave the structures before and after it. Those could stop at 0.05 eV/Å, so either may be a shelf and no true minimum.", "top_above_the_reactants_eV": {"rev-vdW-DF2": 1.14, "r²SCAN+rVV10": 1.36, "optB88-vdW": 1.07, "RPBE": 1.28, "range": "0.29 eV, 24% of their mean size (0.29 eV without RPBE)"}, "top_above_the_free_molecule_eV": {"rev-vdW-DF2": -1.23, "r²SCAN+rVV10": -1.3, "optB88-vdW": -1.39, "RPBE": 0.09, "range": "1.48 eV, 148% of their mean size (0.16 eV without RPBE)", "signs": "differ, but only by RPBE's"}, "reaction_energy_eV": {"rev-vdW-DF2": 0.28, "r²SCAN+rVV10": 0.45, "optB88-vdW": 0.19, "RPBE": 0.28, "range": "0.26 eV, 87% of their mean size (0.26 eV without RPBE)", "signs": "agree"}, "rates": {"about": "By transition-state theory, at kT/h over the highest in free energy of the top and the two sides, with no tunnelling, diffusion or count of equivalent paths. Where two fragments meet, a constant is per site, and is to be multiplied by both coverages. The adsorbate's atoms vibrate harmonically on a rigid slab, with imaginary modes and those under 50 cm⁻¹ raised to that, which understates the entropy of what is loosely bound.", "°C": [200, 300, 400], "forward": {"rev-vdW-DF2_zero_point_change_to_the_top_eV": -0.21, "rev-vdW-DF2_prefactor_over_the_top_at_300_°C_per_s": "2.6e+12", "log10_rate_constant_per_s": {"rev-vdW-DF2": [2.5, 4.3, 5.6], "r²SCAN+rVV10": [0.1, 2.3, 3.9], "optB88-vdW": [3.2, 4.8, 6.0], "RPBE": [1.0, 3.0, 4.5], "range": [3.1, 2.5, 2.1], "range_without_RPBE": [3.1, 2.5, 2.1]}}, "backward": {"rev-vdW-DF2_zero_point_change_to_the_top_eV": -0.05, "rev-vdW-DF2_prefactor_over_the_top_at_300_°C_per_s": "3.3e+12", "log10_rate_constant_per_s": {"rev-vdW-DF2": [3.9, 5.4, 6.5], "r²SCAN+rVV10": [3.4, 5.0, 6.1], "optB88-vdW": [3.7, 5.2, 6.3], "RPBE": [2.5, 4.3, 5.5], "range": [1.4, 1.1, 1.0], "range_without_RPBE": [0.5, 0.4, 0.4]}}, "from_the_gas": {"about": "Of an ideal gas that is trapped at every collision, and then either leaves or takes this step, on 15 sites a nm².", "collisions_per_site_and_s_at_10_Pa": [8800.0, 8000.0, 7400.0], "log10_chance_per_collision": {"rev-vdW-DF2": [0.0, 0.0, 0.0], "r²SCAN+rVV10": [0.0, 0.0, 0.0], "optB88-vdW": [0.0, 0.0, 0.0], "RPBE": [-5.9, -5.9, -5.9], "range": [5.9, 5.9, 5.9], "range_without_RPBE": [0.0, 0.0, 0.0]}}}, "in_rev-vdW-DF2": {"apart": {"CH3CHCHC(CH3)O*": "C to 1 Al (×2); O to 1 Al", "CH3CCHC(CH3)O*": "C to 2 Al; C to 1 Al; O to 1 Al", "H*": "H to 1 Al"}, "along_the_path": {"before": {"eV_against_the_top_on_the_structures_mesh": -1.13, "parting_C5–H6_Å": 1.11, "bonded": "C to 1 Al; O to 2 Al"}, "top": {"eV_against_the_top_on_the_structures_mesh": 0.0, "parting_C5–H6_Å": 1.52, "bonded": "C to 1 Al (×2); H to 1 Al; O to 2 Al"}, "after": {"eV_against_the_top_on_the_structures_mesh": -0.71, "parting_C5–H6_Å": 3.0, "bonded": "C to 1 Al (×2); H to 1 Al; O to 2 Al"}}, "at_the_top": {"bonds_to_the_slab_Å": {"C5–Al(s)": [2.02], "H6–Al(s)": [1.75], "C9–Al(s)": [2.13], "O14–Al(s)": [1.82, 1.92]}, "own_bonds_Å": {"C1–C5": 1.51, "C5–C7": 1.39, "C7–C9": 1.47, "C9–C10": 1.52, "C9–O14": 1.51}, "bader_charge_e": -2.64, "bader_charges_e": {"C1": 0.04, "C5": -0.59, "C7": -0.07, "C9": -0.17, "C10": 0.02, "O14": -1.44}, "work_function_eV": {"clean": 4.06, "with_it": 3.97}, "largest_move_of_a_slab_atom_Å": 0.71, "wavenumbers_cm-1": "945i 101 130 140 189 208 218 222 241 267 360 372 445 484 517 607 710 744 828 912 940 992 1000 1031 1101 1154 1179 1249 1342 1350 1417 1420 1425 1429 1450 2900 2904 2957 2967 2972 2977 3002", "structure_Å": "C1 0.00 0.00 3.37; H2 0.87 0.52 2.93; H3 -0.39 0.62 4.20; H4 0.36 -0.95 3.80; C5 -1.06 -0.28 2.33; H6 -0.94 1.10 1.69; C7 -2.37 -0.53 2.74; H8 -2.76 -0.12 3.68; C9 -3.27 -1.38 1.97; C10 -4.21 -2.20 2.84; H11 -4.91 -2.80 2.24; H12 -4.81 -1.52 3.47; H13 -3.64 -2.87 3.51; O14 -2.42 -2.31 1.15; Al(s) -0.96 -1.21 0.54; Al(s) -0.30 1.78 0.21; Al(s) -4.20 -0.36 0.36; Al(s) -3.20 -3.32 -0.15"}}, "notes": ["No barrier was sought between the gas and its adsorbed state."], "run_times": ["a search for a fragment's poses with the learned potential PET-MAD (102 atoms): 751 s on 16 vCPUs (AMD EPYC).", "a search for a step's saddles with the learned potential PET-MAD (102 atoms): 502 s on 16 vCPUs (AMD EPYC).", "rev-vdW-DF2 search for a saddle and its ends in our DFT code, with the learned potential PET-MAD choosing the steps, 2 runs (102 atoms): 898 to 938 s each on 16 vCPUs (AMD EPYC).", "rev-vdW-DF2 relaxation of a slab in our DFT code (88 atoms): 45 s on 16 vCPUs (AMD EPYC).", "rev-vdW-DF2 single point on a slab in our DFT code, with a search for lower electronic states, 3 runs (88 to 102 atoms): 29 to 306 s each on 16 vCPUs (AMD EPYC).", "r²SCAN+rVV10 single point on a slab in our DFT code, with a search for lower electronic states, 2 runs (88 to 102 atoms): 112 to 223 s each on 16 vCPUs (AMD EPYC).", "optB88-vdW single point on a slab in our DFT code, with a search for lower electronic states, 2 runs (88 to 102 atoms): 32 to 60 s each on 16 vCPUs (AMD EPYC).", "RPBE single point on a slab in our DFT code, with a search for lower electronic states, 2 runs (88 to 102 atoms): 34 to 50 s each on 16 vCPUs (AMD EPYC).", "searches for saddles and their ends with a learned potential, and not DFT (102 atoms): 24 s on one shared H100.", "rev-vdW-DF2 force constants of an adsorbate by finite differences in our DFT code, 3 runs (102 atoms): 725 to 1,052 s each on 16 vCPUs (AMD EPYC)."]}